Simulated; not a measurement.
{"molecule": "Ni(C2Me2)(CO)2", "what": "The cross section and rate for the ionisation of (2-butyne)dicarbonylnickel by electrons, with its polarisability, in the gas", "formula": "C6H6NiO2", "ligands": {"C2Me2": "2-butyne", "CO": "carbonyl"}, "about": "Each species is calculated as one molecule in vacuum, in its lowest form found. Molecules are chosen to fill series, and some have never been made.", "series": ["The ions of Ni(CO)2L (L neutral), in the gas"], "method": {"structure": "The lowest form found of the neutral, a singlet, from starts that the learned potential OrbMol-v2 proposed. It was relaxed in ωB97X-D3(BJ), in PySCF.", "cross_section": "The binary-encounter-Bethe (BEB) model of Kim and Rudd (Phys. Rev. A 50, 3954), a formula with no fitted constant, on the binding and kinetic energies of Hartree–Fock orbitals from PySCF 2.15.1. Those are in def2-TZVP. The level with the largest share (52%) of the orbital that ωB97X-D3(BJ)'s ion lacks is moved to ωB97M-V's vertical ionisation energy, as is any that lies above that, and the others keep Hartree–Fock's energies, which are often too deep. The rates depend strongly on those levels, so they're rougher than the peak. It's the total over all the ions that a collision gives, but leaves out excitation followed by autoionisation. Orbitals of like energies are listed together. Atoms beyond Ne have that basis uncontracted, and SBKJC core potentials, after Huo and Kim (Chem. Phys. Lett. 319, 576). Ionisation from those cores is left out.", "on_G₀W₀'s_levels": "The same sum, on ωB97X-D3(BJ)'s orbitals in that basis, with their binding energies from PySCF's G₀W₀ (density-fitted, by analytic continuation), and with no level moved. Each estimates a band of the photoelectron spectrum, without spin–orbit coupling, though beyond about 20 eV a real band often breaks up into satellites. Levels that DFT puts deeper than 40 eV only keep DFT's energies, and are marked so. A level's make-up is Löwdin's, in the free atoms' orbitals.", "dipole_and_polarisability": "ωB97M-V without its VV10 term, in PySCF, with all electrons in x2c-TZVPPall and diffuse functions. The polarisability is the electronic part alone, from the dipole in small static fields."}, "checks_against_measurements": ["On 1 measured peak cross section of a transition metal's compound, BEB on Hartree–Fock's levels is off by 0.30 Å² (2.0%), but that is too few to judge. BEB on G₀W₀'s levels is off by 9.7%.", "The rates, and the cross sections away from the peak, aren't checked.", "On 23 measured first photoelectron bands of transition metals' compounds (mostly closed shells), G₀W₀ is off by a mean of 0.25 eV (2.6%) and at most 0.7 eV, which passes the limit of 5% that was set beforehand. Their deeper levels aren't checked.", "On 16 measured polarisabilities (of hydrides, halides, three metallocenes and OsO4), ωB97M-V is off by a mean of 0.31 Å³ (3.6%), which passes the limit of 6% that was set beforehand, as do its trends. It had no case like this one, so this counts as unchecked."], "doubts": ["Some of these results are doubtful; see the notes after them."], "vertical_ionisation_energy_eV": {"ωB97M-V": 7.65, "PBE0-D3(BJ)": 7.74, "r²SCAN-D4": 7.98, "B2GP-PLYP-D3(BJ)": 9.24}, "Hartree–Fock_orbitals_[binding_eV,kinetic_eV,electrons]": [[8.5, 113.8, 2], [9.2, 53.7, 2], [10.0, 56.8, 2], [12.0, 203.8, 2], [12.6, 215.1, 2], [12.8, 168.8, 2], [13.1, 194.2, 2, "moved to the ionisation energy"], [15.2, 26.6, 4], [15.7, 29.5, 4], [16.0, 47.8, 2], [17.1, 60.6, 2], [17.6, 46.6, 4], [17.7, 55.6, 6], [18.6, 59.2, 2], [22.2, 69.9, 4], [24.6, 41.3, 2], [26.7, 36.0, 2], [28.8, 42.1, 2], [41.3, 77.8, 4], [85.6, 125.9, 6], [131.6, 66.4, 2], [306.9, 436.0, 12], [562.4, 794.4, 4]], "BEB_cross_section_Å²": {"8 eV": 0.0192, "10 eV": 0.346, "12 eV": 1.03, "15 eV": 2.12, "20 eV": 5.03, "30 eV": 10.4, "50 eV": 15.6, "70 eV": 17.3, "100 eV": 17.7, "200 eV": 15.2, "500 eV": 9.69, "1000 eV": 6.1}, "its_peak": {"eV": 92, "Å²": 17.7}, "BEB_rate_coefficient_for_Maxwellian_electrons_m³_per_s": {"kT = 2 eV": {"value": 5.2e-16, "with_the_methods'_highest_and_lowest_ionisation_energies": [3.8e-16, 5.2e-16]}, "kT = 3 eV": {"value": 3.4e-15, "with_the_methods'_highest_and_lowest_ionisation_energies": [2.8e-15, 3.4e-15]}, "kT = 5 eV": {"value": 2e-14, "with_the_methods'_highest_and_lowest_ionisation_energies": [1.8e-14, 2e-14]}, "kT = 10 eV": {"value": 1.1e-13, "with_the_methods'_highest_and_lowest_ionisation_energies": [1e-13, 1.1e-13]}}, "on_G₀W₀'s_levels": {"G₀W₀_levels_[binding_eV,kinetic_eV,electrons,make-up]": [[8.0, 131.7, 2, "45% Ni 3d, 45% C 2p"], [8.2, 151.5, 2, "58% Ni 3d, 27% C 2p"], [8.4, 180.2, 2, "72% Ni 3d"], [8.5, 136.9, 2, "51% Ni 3d, 29% C 2p"], [8.5, 209.4, 2, "90% Ni 3d"], [10.1, 114.4, 2, "46% Ni 3d, 44% C 2p"], [10.3, 102.6, 2, "51% C 2p, 35% Ni 3d"], [14.6, 27.7, 4, "61% C 2p, 34% H 1s"], [14.7, 74.8, 2, "32% C 2s, 26% C 2p"], [14.8, 33.3, 2, "64% C 2p, 22% H 1s"], [14.8, 41.8, 2, "73% C 2p"], [14.9, 26.9, 2, "67% C 2p, 27% H 1s"], [15.8, 54.8, 8, "65% O 2p, 30% C 2p"], [15.9, 54.0, 2, "34% C 2p, 28% O 2p"], [16.3, 41.8, 2, "57% C 2p"], [18.9, 69.2, 4, "49% O 2p, 22% C 2s"], [21.9, 42.3, 2, "38% C 2p, 38% C 2s"], [23.7, 37.2, 2, "53% C 2s, 26% H 1s"], [25.0, 42.9, 2, "75% C 2s"], [34.8, 78.9, 4, "57% O 2s"], [73.3, 125.6, 6, "99% Ni 3p", "DFT's"], [114.2, 66.1, 2, "97% Ni 3s", "DFT's"], [280.9, 435.4, 12, "99% C 1s", "DFT's"], [525.2, 793.7, 4, "100% O 1s", "DFT's"]], "BEB_cross_section_Å²": {"8 eV": 0.00344, "10 eV": 0.526, "12 eV": 1.33, "15 eV": 2.51, "20 eV": 6.25, "30 eV": 12.3, "50 eV": 17.9, "70 eV": 19.8, "100 eV": 20.1, "200 eV": 17.4, "500 eV": 11.1, "1000 eV": 6.98}, "its_peak": {"eV": 91, "Å²": 20.2}, "BEB_rate_coefficient_for_Maxwellian_electrons_m³_per_s": {"kT = 2 eV": 6.8e-16, "kT = 3 eV": 4.3e-15, "kT = 5 eV": 2.5e-14, "kT = 10 eV": 1.3e-13}, "agreement": "Its first level, at 7.95 eV, is 4% above ωB97M-V's vertical ionisation energy without its spin–orbit shift. Its peak is 14% above that on Hartree–Fock's levels, and its rate at kT = 3 eV is 26% above theirs."}, "in_ωB97M-V": {"dipole_moment_D": 1.82, "mean_polarisability_Å³": 15.8}, "atoms_in_ωB97X-D3(BJ)_Å": "Ni 0.000 0.000 0.000; C -2.713 0.832 -1.372; C -1.686 0.884 -0.303; C -1.194 1.293 0.788; C -1.179 2.109 2.027; H -2.279 1.116 -2.343; H -3.114 -0.188 -1.478; H -3.549 1.514 -1.152; H -1.131 1.464 2.917; H -0.296 2.766 2.050; H -2.082 2.736 2.099; C 1.369 -0.108 1.159; O 2.225 -0.158 1.909; C 0.189 -1.077 -1.426; O 0.280 -1.751 -2.340", "notes_on_the_results": {"doubts": ["The double hybrid lies 1.26 eV outside the other functionals' range for the vertical ionisation energy. Either side may be wrong, as where one determinant describes a species badly."]}, "run_times": ["ωB97X-D3(BJ) relaxations of a neutral species, with its vibrations, and its single points in four functionals and with spin–orbit coupling, and its ions at that structure, its Hartree–Fock orbitals and its dipole in small fields, in PySCF (15 atoms): 957 s on 8 vCPUs (AMD EPYC).", "ωB97X-D3(BJ) single points of a neutral and its cation, with the neutral's Hartree–Fock orbitals and G0W0 levels, in PySCF (15 atoms): 193 s on 8 vCPUs (AMD EPYC)."]}